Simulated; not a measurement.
{"formula": "SrUMoO6", "space_group": "C2/c", "property": "band gap", "method": {"name": "HSE06, without phonons or spin–orbit coupling", "program": "dft", "known_error": "In our one test on a magnet of a 4d or 5d metal HSE06's gap was about 2 eV wider than the measured one, and in 44 magnetic insulators of 3d metals it missed by 0.7 eV on average."}, "notes": ["Whether the gap is direct is judged in the zone of the magnetic cell, which is twice as large as the crystal's primitive cell and folds its bands.", "Spin–orbit coupling, which is left out, may narrow this gap, as it does those of UO₃'s forms by 0.4 to 1.0 eV (Wei et al., 2025).", "Without it, HSE06's gaps for four of those are 0.3 to 1.3 eV wider than the measured ones.", "An atomic sphere holds only a third to three quarters of a 4d or 5d ion's spin.", "The remaining notes are on the crystal's structure and ground state.", "The gap in r²SCAN+U may be too narrow, but a U on Mo or W can also open a gap in a crystal that is really a metal.", "r²SCAN+U can choose the wrong magnetic order, or give one to a crystal that really has none.", "With a U, an order of the d orbitals can distort a crystal far more than it really does."], "caution": "Some of these results are doubtful; see the notes after them.", "values": {"band_gap_eV": 1.81, "gap_type": "indirect", "least_direct_gap_eV": 1.85, "band_gap_with_spin_orbit_eV": null, "sizes_of_the_largest_moments_within_atomic_spheres_μB": {"Mo": 0.97, "U": 0.11}}, "structure": {"cell": {"a": 5.644, "b": 9.43, "c": 10.447, "beta": 91.16}, "sites": [["Sr", "4a", 0, 0, 0], ["U", "4e", 0, 0.3334, 0.25], ["Mo", "4e", 0, 0.6766, 0.25], ["O", "8f", 0.1343, 0.4972, 0.8512], ["O", "8f", 0.1766, 0.1891, 0.8575], ["O", "8f", 0.1846, 0.1836, 0.353]], "relaxed_in": "r²SCAN+U (U = 1 eV on uranium and 2.7 eV on Mo)", "starting_structure": "a calculated one from the Alexandria database"}, "ground_state": {"method": "r²SCAN+U", "program": "dft", "energy_above_hull_meV_per_atom": 133, "band_gap_eV": 1.17, "band_gap_with_spin_orbit_eV": 1.06, "magnetic_order": "antiferromagnetic", "kind_of_order_is_decided_in_this_method": false}, "notes_on_the_results": {"notes": ["HSE06 can hold up moments and open a false gap in a compound of a 4d or 5d metal that is really a metal, as many ruthenates and molybdates are.", "HSE06 with spin–orbit coupling isn't set up here for magnets. The change that the coupling makes in r²SCAN+U would leave a gap of 1.69 eV, but what it does to this partly filled shell there needn't hold in HSE06.", "The remaining notes are on the crystal's structure and ground state.", "The crystal's relaxation began in space group P-31c with 18 atoms in the primitive cell, and didn't keep that symmetry.", "The magnetic order is undecided, since the lowest states are too close to rank with confidence.", "The gap depends on the order: in r²SCAN+U and on the same k-points, another state, with a net moment of 2.0 μB per formula unit, has a gap that is 0.31 eV narrower.", "The ground state's band edges weren't searched for again with spin–orbit coupling, so its gap with that may be too wide."]}, "run_times": {"this_property": ["HSE06 single point with band energies (36 atoms, 16 k-points, bands at 4 k-points, spin-polarised): 12 min on 32 vCPUs (Intel Xeon)."]}}